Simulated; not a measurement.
{"material": "amorphous Sb₁₆Te₇₀Se₁₄", "family": "selector and phase-change alloys", "design": {"base": "Te", "second": "Sb", "second_percent": 16, "third": "Se", "third_percent": 14, "fourth": null, "fourth_percent": 0}, "nominal_atomic_percent": {"Sb": 16.0, "Se": 14.0, "Te": 70.0}, "method": "One cell of this glass. A learned potential (a NEP) made a melt of about 100 atoms at 1400 K. The DFT code then cooled it on r²SCAN+rVV10's own forces, from 1200 to 300 K at 14 K/ps under 0.3 GPa, at Γ, with large-core PAW datasets, a cutoff of 300 eV, a smearing of 0.15 eV, steps of 10 fs and a loose convergence of the electrons. It then relaxed the atoms and the volume at 0 K, with its usual datasets. One cell's values scatter about the glass's. The load was chosen to bring six trial glasses near their measured densities when a learned potential cooled them. So fast a quench leaves more disorder than a real glass has, and the composition may really crystallise or unmix. The DFT code calculated the cells in r²SCAN+rVV10 at Γ, without spin. A cell counts as relaxed if no force is over 0.15 eV/Å. A learned potential proposes how the ions follow a strain or a field, and directions in which it slides are pinned. That can leave one cell's modulus a fifth too high. The moduli are Voigt's averages, an upper bound. Neighbours are counted within 0.4 Å of the sum of their covalent radii but not across four-membered rings, and their means are over the atoms. The mean bond length averages each kind of bond's median. The formation energy is from the elements' crystals, in the same build and at the same cutoff but on their own k-meshes, with no correction. The electrons' responses are plain r²SCAN's. ε∞ and the Born charges are by perturbation theory, on a shifted 2×2×2 mesh. The spectrum is the DFT code's, of independent electrons on a 2×2×2 mesh, with the empty bands raised by HSE06's shift. Tauc's line is fitted where α is 100,000 to 400,000 per cm. The index is at 1550 nm, from that spectrum alone. The index leaves out the defects' absorption, below the Tauc gap or under 0.25 eV in r²SCAN. From that cut up to the foot of the range of Tauc's fit, or to 0.2 eV above the cut if that is higher, ε₂ is capped by a curve of Tauc's form, (1 − cut/E)², which is scaled to meet the spectrum there, so that ε₂ falls to zero with no step. That shape is a choice. The cut, and the share of ε₂ that the cap keeps, are the whole glass's. A nearly gapless cell's index can be a fifth from the others'. In plain r²SCAN this cell's gap is 0.75 eV at Γ, but 0.66 eV on the spectrum's mesh, so a gap at Γ overstates its band gap.", "check_against_measurements": "None of these values has been checked against measurements.", "atoms_in_the_cell": {"Sb": 16, "Se": 14, "Te": 70}, "density_g_per_cm3": 5.521, "youngs_modulus_gpa": null, "mean_coordination": 2.34, "mean_bond_length_angstrom": 2.793, "formation_energy_ev_per_atom": 0.037, "static_dielectric_constant": 29.713, "refractive_index": 4.209, "tauc_gap_ev": 0.821, "bulk_modulus_gpa": null, "shear_modulus_gpa": null, "electronic_dielectric_constant": 15.586, "hse06_gap_between_levels_at_gamma_ev": 1.057, "failures": [], "structure_relaxed_by_dft": {"cubic_cell_side_angstrom": 15.333, "positions_angstrom": {"Sb": [[12.082, 14.299, 14.967], [11.192, 12.54, 11.583], [0.792, 4.545, 11.388], [1.759, 0.945, 4.53], [7.105, 13.908, 11.084], [0.191, 7.509, 1.951], [14.362, 2.631, 14.315], [9.761, 10.48, 14.369], [11.834, 7.616, 8.294], [13.135, 2.77, 10.141], [4.287, 8.066, 9.147], [14.528, 1.049, 2.472], [0.697, 6.582, 6.23], [9.587, 4.248, 8.441], [3.645, 12.024, 9.313], [4.739, 13.993, 4.585]], "Se": [[3.868, 0.738, 6.065], [13.919, 5.874, 8.552], [2.545, 6.562, 4.342], [4.914, 3.109, 10.541], [12.958, 12.301, 13.529], [9.039, 6.452, 11.971], [7.309, 9.708, 14.342], [11.078, 2.095, 8.685], [3.197, 2.525, 0.344], [11.038, 5.606, 6.796], [2.425, 9.722, 9.872], [8.509, 12.545, 9.334], [9.229, 12.914, 13.436], [0.039, 3.363, 1.275]], "Te": [[7.527, 7.147, 7.904], [13.215, 5.569, 1.991], [8.767, 10.604, 2.705], [1.867, 13.647, 11.754], [0.5, 4.053, 5.052], [13.623, 13.712, 3.974], [0.608, 9.447, 13.463], [0.323, 14.245, 5.924], [13.213, 0.341, 11.699], [5.004, 4.206, 8.248], [11.034, 5.685, 10.586], [14.999, 14.171, 10.167], [6.283, 6.743, 5.459], [6.839, 13.304, 0.818], [13.6, 2.815, 6.046], [9.112, 14.407, 7.658], [14.366, 5.39, 13.369], [14.257, 11.495, 2.044], [6.8, 9.59, 10.295], [9.197, 1.653, 14.706], [11.154, 3.496, 0.463], [0.146, 7.349, 9.995], [11.774, 11.64, 6.686], [5.103, 7.263, 11.778], [11.333, 7.685, 2.004], [8.048, 4.437, 1.766], [2.6, 5.621, 8.578], [10.382, 7.058, 14.731], [5.322, 14.803, 9.03], [6.282, 9.636, 3.362], [5.47, 11.591, 11.693], [7.714, 7.297, 0.042], [14.173, 10.832, 7.837], [7.436, 4.32, 11.683], [3.432, 5.138, 12.613], [9.256, 2.226, 12.031], [9.272, 14.692, 3.632], [6.824, 0.649, 3.156], [11.845, 14.371, 7.728], [13.091, 8.567, 11.38], [3.473, 0.566, 10.813], [3.929, 8.386, 5.577], [1.713, 10.31, 2.561], [2.216, 6.277, 14.996], [5.18, 14.411, 14.195], [9.186, 9.373, 7.465], [11.176, 8.766, 5.548], [5.361, 1.793, 14.532], [0.971, 10.085, 5.284], [2.736, 10.463, 14.797], [4.823, 11.78, 2.106], [13.95, 9.132, 0.142], [2.927, 12.277, 6.222], [1.425, 2.121, 12.923], [14.21, 8.19, 4.402], [14.828, 14.898, 0.104], [6.633, 2.21, 5.533], [10.338, 9.807, 11.622], [11.584, 12.612, 1.843], [9.313, 2.9, 5.443], [14.825, 1.591, 8.187], [5.446, 5.345, 2.373], [13.995, 11.13, 10.589], [2.87, 14.536, 2.583], [11.762, 1.762, 2.509], [4.091, 2.971, 2.748], [9.445, 5.323, 4.004], [4.072, 8.072, 0.436], [8.795, 12.341, 4.969], [5.335, 11.046, 7.202]]}}, "notes_on_the_results": {"why_null": "Values of youngs_modulus_gpa, bulk_modulus_gpa and shear_modulus_gpa that aren't known to be sound are left out."}, "run_times": ["melt and quench on a learned NEP in LAMMPS, and an anneal on PET-MAD-S 1.6, of which only 4 hot melts are used here, 6 runs (100 atoms): 1,018 to 1,626 s each on 4 vCPUs (AMD EPYC).", "r²SCAN+rVV10 dynamics in the DFT code, for one of a quench's four stages, 16 runs (100 atoms): 193 to 262 s each on one H100.", "r²SCAN+rVV10 relaxation, 4 runs (100 atoms): 100 to 255 s each on 8 vCPUs (AMD EPYC).", "r²SCAN optical spectrum and HSE06 levels in the DFT code, 4 runs (100 atoms): 182 to 402 s each on 16 vCPUs (AMD EPYC, Intel Xeon).", "r²SCAN+rVV10 elastic constants in the DFT code, with the ions' moves proposed by the learned potential PET-MAD-S 1.6, 4 runs (100 atoms): 241 to 438 s each on 16 vCPUs (AMD EPYC).", "r²SCAN response to a field in the DFT code, 2 runs (100 atoms): 28 to 41 s each on one H100.", "r²SCAN+rVV10 force constants in the DFT code, along moves proposed by the learned potential PET-MAD-S 1.6, 2 runs (100 atoms): 187 to 298 s each on 16 vCPUs (Intel Xeon)."]}